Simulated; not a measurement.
{"formula": "PrMgSn", "space_group": "Pnma", "property": "plasma frequency and Fermi velocity", "method": {"name": "r²SCAN", "program": "Our DFT code and BoltzTraP2 26.3.1", "known_error": "In our tests on 28 metals, its plasma frequencies missed the measured ones by 13% in the median and were mostly too high, most of all in the magnets Fe and FeSn, at 1.7 and 2.6 times the measured."}, "notes": ["BoltzTraP2 interpolated the bands from 297 irreducible k-points. The sums over the Fermi surface are at 300 K, without spin–orbit coupling. The plasma frequency is Drude's, unscreened. All electrons are taken to have one mean free path λ, which isn't calculated. Correlations that make electrons heavier are left out.", "These are the figures of the magnetic order that is given, and can change much with that order.", "The remaining notes are on the crystal's structure and ground state.", "A real form can lie above another if it is made at high pressure or temperature. DFT can also misrank two forms, as r²SCAN puts rutile above anatase, and hcp Co above bcc.", "Pr is calculated as trivalent, with its 4f electrons held in the core, so their moment and levels are left out. Its PAW file is pslibrary's, regenerated with an added f projector that was set by agreement with VASP.", "The ground state's values with spin–orbit coupling are our DFT code's without it, plus the changes that VASP finds in r²SCAN, since our DFT code can't add it with our PAW files that hold 4f electrons in the core.", "r²SCAN can give a metal moments that are too large, or that the real one lacks, and can choose the wrong order."], "caution": "The crystal's structure or ground state is in some doubt; see the notes after the results.", "values": {"plasma_frequency_eV": 2.42, "rms_fermi_velocity_1e5_m_per_s": 3.73, "resistivity_times_mean_free_path_1e-16_ohm_m2": 34.6, "lowest_plasma_frequency_eV": 2.08, "highest_plasma_frequency_eV": 2.63, "resistivity_times_mean_free_path_along_best_axis_1e-16_ohm_m2": 31.8, "resistivity_times_mean_free_path_along_worst_axis_1e-16_ohm_m2": 39.7, "spin_polarisation_of_current_percent": 21}, "structure": {"cell": {"a": 7.833, "b": 4.631, "c": 9.085}, "sites": [["Pr", "4c", 0.0197, 0.25, 0.178], ["Mg", "4c", 0.1526, 0.25, 0.5656], ["Sn", "4c", 0.2746, 0.25, 0.8832]], "relaxed_in": "r²SCAN", "starting_structure": "a calculated one from the Materials Project"}, "ground_state": {"method": "r²SCAN", "program": "our DFT code", "energy_above_hull_meV_per_atom": 22, "magnetic_order_without_4f_moments": "ferromagnetic"}, "notes_on_the_results": {"notes": ["The plasma frequency is 2.63 eV along c, 2.51 along b and 2.08 along a, with a root mean square of 2.42.", "The resistivity times λ is 31.8 × 10⁻¹⁶ Ω m² along b, 33.1 along c and 39.7 along a, with a harmonic mean of 34.6.", "The mean plasma frequency is 1.88 eV for the majority spin and 1.52 eV for the minority spin, which add in squares. In these sums the two spins have 0.16 and 0.28 states per eV and atom, with root-mean-square velocities of 4.82 and 2.94 × 10⁵ m/s. With one relaxation time, the current's spin polarisation is 21%, in favour of the majority spin.", "The remaining notes are on the crystal's structure and ground state.", "The crystal lies 22 meV per atom above another structure of this formula, one from the Materials Project in space group I4/mmm."]}, "run_times": {"this_property": ["Our DFT code, r²SCAN single point with band energies, 5 runs (12 atoms, 320 k-points, spin-polarised): from 41 s (bands at 52 k-points) to 57 s (bands at 320 k-points) on 16 vCPUs, summing to 4.1 min.", "BoltzTraP2, band interpolation and Boltzmann transport, 3 runs (12 atoms): from 3 s (11 bands, 52 irreducible k-points) to 5 s (11 bands, 297 irreducible k-points) on 4 vCPUs (AMD EPYC), summing to 11 s.", "Together these used 67 vCPU-minutes."]}}